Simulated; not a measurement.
{"formula": "La2NiPd3Ga2", "space_group": "P3m1", "property": "surface energy and work function", "of": {"face": "(1 0 -1 0)", "terminations": ["half a plane of Ga, with LaNiPd at 1.26 Å beneath it as cut", "half a plane of Ga, with LaPd2 at 1.26 Å beneath it as cut"]}, "method": {"name": "r²SCAN on a slab", "program": "dft", "known_error": "In our r²SCAN tests, work functions were 0.2 eV too low on average and up to 0.7 (37 faces of 16 crystals), and five elements' mean surface energies within 21% of measurement; compounds' are untested."}, "notes": ["The slab has no spin, so any moment that Ni would take up at the face is left out.", "The surface stress is rough: in our test on one face of a metal, it went from 0.8 to 1.9 N/m with the mesh and the thickness.", "The cut leaves half of one plane on each side, and a face that ends in a whole plane can have very different values.", "The cut breaks 14.1 La–Ga (3.39 to 3.54 Å), 10.6 Pd–Ga (2.60 to 2.61 Å), 7.1 La–Pd (3.10 to 3.13 Å), 3.5 Ni–Ga (2.55 Å), 2.4 La–Ni (3.15 Å), 2.4 Ni–Pd (2.74 Å) and 2.4 Pd–Pd (2.83 Å) bonds per nm², for the two new faces together.", "The slab's two sides differ, so its energy and stress are their means, and any pair of numbers is in the order of the terminations.", "The slab is bare and stoichiometric. A learned potential (PET-OMat) chose its cut and starting positions, from which r²SCAN relaxed it, with its middle held. A reconstruction may have been missed, and no other thickness was tried."], "values": {"mean_surface_energy_J_per_m2": 1.3, "work_function_eV": [3.81, 3.91], "mean_tensile_surface_stress_averaged_over_directions_N_per_m": 1.2, "outer_atoms_move_out_from_slab_middle_A": [{"Ga": -0.24}, {"Ga": {"least": -0.3, "greatest": -0.18}}]}, "structure": {"cell": {"a": 4.367, "c": 9.72}, "sites": [["La", "1a", 0, 0, 0], ["La", "1b", "1/3", "2/3", 0.489], ["Ni", "1a", 0, 0, 0.2942], ["Pd", "1a", 0, 0, 0.6798], ["Pd", "1b", "1/3", "2/3", 0.185], ["Pd", "1b", "1/3", "2/3", 0.8125], ["Ga", "1c", "2/3", "1/3", 0.2562], ["Ga", "1c", "2/3", "1/3", 0.7449]], "relaxed_in": "r²SCAN", "starting_structure": "a calculated one from the Open Quantum Materials Database", "slab": {"atoms": 48, "thickness_A": 11.3, "surface_cell": {"a": 8.73, "b": 9.72, "gamma": 90.0}}}, "ground_state": {"method": "r²SCAN", "program": "dft", "energy_above_hull_meV_per_atom": 46, "magnetic_order": "none"}, "notes_on_the_results": {"notes": ["Another cut of this face gives 1.29 J/m², as the mean of its two sides."]}, "run_times": {"this_property": ["The learned potential PET-OMat, first guess at the structure, which DFT may not use (8 atoms): 13 s on 4 vCPUs (AMD EPYC).", "The learned potential PET-OMat, screening and relaxations of candidate slabs, 3 runs (at most 112 atoms): from 53 s (1 face) to 4.3 min (13 faces) on 16 vCPUs, summing to 6.3 min.", "r²SCAN relaxation in a fixed cell, 6 runs (cell with vacuum): from 20 s (16 atoms, 81 k-points, 5 steps) to 4.7 min (48 atoms, 20 k-points, 5 steps) on 16 vCPUs, summing to 14 min.", "r²SCAN single point, 10 runs: from 11 s (16 atoms, 169 k-points, cell with vacuum) to 2.8 min (48 atoms, 42 k-points, cell with vacuum) on 16 vCPUs, summing to 15 min.", "r²SCAN single point (8 atoms, 1,183 k-points): 66 s on 4 vCPUs (Intel Xeon).", "Together these used 9.5 vCPU-hours.", "These runs were for 6 cuts of its faces together."]}}